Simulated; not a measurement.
{"formula": "NaPuO(AsO4)", "space_group": "C2/c", "property": "effective masses", "method": {"name": "r²SCAN without spin–orbit coupling or phonons, as the bare bands' conductivity masses, averaged over each edge's carriers at 300 K", "program": "The DFT code and BoltzTraP2 26.3.1"}, "notes": ["A carrier's mass is the harmonic mean over directions.", "The distance to the next band is the least at one k-point, among the states within 0.1 eV of the edge.", "A density-of-states mass is that of one band with both spins which would hold as many carriers.", "The moments are held in their order, which a real crystal may have lost at 300 K. Another order, even of nearly the same energy, can halve or double a heavy mass.", "Values are capped at 50 mₑ. A heavier mass is only rough, and the interpolation's noise can make it far too light.", "In reality an actinide's 5f bands are much changed by spin–orbit coupling and by correlation, which are left out, so the figures for any edge that is made of them are only a rough guide.", "Coordinates of k are in the reciprocal axes of the conventional cell.", "The remaining notes are on the crystal's structure and ground state.", "A partly filled 5f shell has several states in r²SCAN, and a calculation can end in one that is up to 0.1 eV per atom above the lowest, with another gap and another ranking of the magnetic orders.", "r²SCAN puts the filled 5f levels of plutonium too high and the empty ones too low, so the real gap may be much wider than r²SCAN's, as it was by 1.5 to 2 eV in our tests of three dioxides.", "r²SCAN can choose the wrong magnetic order, or give one to a crystal that really has none."], "caution": "Some of these results are doubtful; see the notes after them.", "values": {"electron_mass_mₑ": 5.1, "electron_masses_by_direction_mₑ": {"along c": 1.8, "normal to the bc plane": "over 50", "along b": "over 50"}, "electron_density_of_states_mass_mₑ": 8.6, "effective_density_of_conduction_states_at_300_K_per_cm3": 6.3e+20, "conduction_bottom_at": "near k = (0.43, 0.07, −0.02)", "distance_to_the_next_conduction_band_of_its_spin_eV": 0.17, "distance_to_the_conduction_bottom_of_the_other_spin_eV": 1.36, "hole_mass_mₑ": 5.8, "hole_masses_by_direction_mₑ": {"along c": 1.9, "along b": "over 50", "normal to the bc plane": "over 50"}, "hole_density_of_states_mass_mₑ": 10, "effective_density_of_valence_states_at_300_K_per_cm3": 8.4e+20, "valence_top_at": "zone-boundary point k = (0, 1, 0)", "distance_to_the_next_valence_band_of_its_spin_eV": 0.21, "distance_to_the_valence_top_of_the_other_spin_eV": 1.82}, "structure": {"cell": {"a": 7.352, "b": 9.343, "c": 7.797, "beta": 114.34}, "sites": [["Na", "4e", 0, 0.3308, 0.25], ["Pu", "4a", 0, 0, 0], ["As", "4e", 0, 0.6716, 0.25], ["O", "4e", 0, 0.0825, 0.25], ["O", "8f", 0.0982, 0.2238, 0.6321], ["O", "8f", 0.1716, 0.4391, 0.9037]], "relaxed_in": "r²SCAN", "starting_structure": "a calculated one from the Alexandria database"}, "ground_state": {"method": "r²SCAN", "program": "dft", "energy_above_hull_meV_per_atom": 42, "magnetic_order": "ferromagnetic", "kind_of_order_is_decided_in_this_method": false}, "notes_on_the_results": {"notes": ["Electrons, whose edge lies at a point near k = (0.43, 0.07, −0.02): 1.77 mₑ along c, 73 normal to the bc plane and 140 along b, with a harmonic mean of 5.12. Their density-of-states mass, that of one band with both spins which would hold as many carriers as all their valleys do, is 8.56 mₑ. At the edge's own wavevector, the next band of its spin lies 0.28 eV higher. Among the states within 0.1 eV of the edge, that vertical distance falls to about 0.17 eV. The other spin's edge lies about 1.36 eV higher.", "The valence band comes within 0.02 eV of its top at a point near k = (0.43, 0.07, −0.02) too.", "Holes, whose edge lies at the zone-boundary point k = (0, 1, 0): 1.95 mₑ along c, 970 along b and 1400 normal to the bc plane, with a harmonic mean of 5.82. Their band comes within 0.02 eV of that edge at a point near k = (0.43, 0.07, −0.02), where the gap counts as direct. Their density-of-states mass, that of one band with both spins which would hold as many carriers as all their valleys do, is 10.4 mₑ. At the edge's own wavevector, the next band of its spin lies 0.31 eV lower. Among the states within 0.1 eV of the edge, that vertical distance falls to about 0.21 eV. The other spin's edge lies about 1.82 eV lower.", "HSE06 puts the valence top at Γ, so the holes' masses may differ from these.", "The gap of these bands, 0.91 eV, is well under HSE06's, 2.84, so their edges may be other states than the real ones, or have other shapes.", "The remaining notes are on the crystal's structure and ground state.", "The ground state's moments on plutonium are the spins alone, without the orbital moments that spin–orbit coupling brings. The real moments on plutonium, and their order, may be quite different, or they may vanish.", "The magnetic order is undecided, since the lowest states are too close to rank with confidence."], "on_the_method": {"known_error": "We have no test on magnets or on bands as narrow as its electrons' and holes', whose masses depend strongly on the functional, and whose real carriers often hop as small polarons."}}, "run_times": {"this_property": ["r²SCAN single point with band energies, 6 runs (16 atoms, 192 k-points, spin-polarised): from 1.9 min (bands at 1 k-point) to 2.9 min (bands at 320 k-points) on 16 vCPUs (Intel Xeon), summing to 14 min.", "BoltzTraP2, band interpolation and Boltzmann transport (16 atoms, 7 bands, 405 irreducible k-points): 5 s on 4 vCPUs (AMD EPYC).", "Together these used 3.6 vCPU-hours."]}}